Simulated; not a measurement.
{"formula": "ScVAs", "space_group": "Pnma", "property": "electric field gradients and quadrupole couplings", "method": {"name": "r²SCAN", "program": "dft", "known_error": "In our tests on 74 crystals, none a known magnet or with a U, 83 quadrupole couplings lay typically 10% from the measured ones, but small ones can be far off, and in four salts with nearly degenerate d orbitals Fe's Mössbauer splittings were mostly 1.6 to 3 times too large."}, "notes": ["The gradients are for atoms at rest. Vzz is the tensor's principal value of largest size. A coupling is the size of eQVzz/h, for the isotope's tabulated quadrupole moment Q (Stone, IAEA, INDC(NDS)-0833, 2021).", "The gradients are those of the magnetic state, whose order, uneven filling of the orbitals or slight distortion can give a site a gradient or an asymmetry that the structure's symmetry forbids. Where it makes a site's atoms differ, the largest is given. An NQR line leaves out the hyperfine field of that order, which would split it."], "caution": "Some of these results are doubtful; see the notes after them.", "structure": {"cell": {"a": 6.776, "b": 3.641, "c": 8.076}, "sites": [["Sc", "4c", 0.0506, 0.25, 0.1631], ["V", "4c", 0.1189, 0.25, 0.5511], ["As", "4c", 0.2515, 0.25, 0.8577]], "relaxed_in": "r²SCAN", "starting_structure": "a calculated one from the Alexandria database"}, "values": {"sites": {"Sc": {"Vzz_1e21_V_per_m2": -1.15, "asymmetry": 0.77, "isotope": "45Sc", "quadrupole_coupling_size_MHz": 6.14, "highest_NQR_line_MHz": 1.23}, "V": {"Vzz_1e21_V_per_m2": -2.44, "asymmetry": 0.22, "isotope": "51V", "quadrupole_coupling_size_MHz": 3.06, "highest_NQR_line_MHz": 0.654}, "As": {"Vzz_1e21_V_per_m2": -1.88, "asymmetry": 0.07, "Vzz_axis": "along b", "isotope": "75As", "quadrupole_coupling_size_MHz": 14.1, "highest_NQR_line_MHz": 7.06}}}, "ground_state": {"method": "r²SCAN", "program": "dft", "energy_above_hull_meV_per_atom": 75, "magnetic_order": "antiferromagnetic"}, "notes_on_the_results": {"notes": ["By Löwdin's projections, As's p orbital along the axis of Vzz holds 1.34 electrons, and the two across it 1.35 each on average. These counts move charge from anions to cations, so they compare only between sites with like neighbours, and to about 0.03 electron. In our tests an imbalance of under 0.2 electron followed the gradient poorly.", "At Sc and V, a coarser mesh of k-points may change the gradient by up to a quarter, or by 0.04 × 10²¹ V/m² where it is small.", "The remaining notes are on the crystal's structure and ground state.", "Only some starts reach its moments, and DFT often gives such a metal moments that the real one lacks, so this one's may not be real."]}, "run_times": {"this_property": ["r²SCAN single point with electric field gradients, 2 runs (12 atoms, spin-polarised): 87 s (440 k-points) and 2.5 min (910 k-points) on 16 vCPUs (Intel Xeon).", "r²SCAN single point (12 atoms, 440 k-points, spin-polarised): 44 s on 16 vCPUs (AMD EPYC).", "Together these used 74 vCPU-minutes."]}}